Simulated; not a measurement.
{"formula": "YbIr2", "space_group": "Fd-3m", "property": "surface energy and work function", "of": {"face": "(3 1 1)", "terminations": ["Yb, with 3 Ir at 0.28 Å beneath it as cut", "Ir, with Yb at 0.85 Å beneath it as cut"]}, "method": {"name": "r²SCAN on a slab", "program": "dft", "known_error": "In our r²SCAN tests on four faces of Fe and Ni, work functions were 0.25 to 1.0 eV too low, and Fe's mean surface energy matched measurement; other magnets' are untested."}, "notes": ["The slab was started in the crystal's magnetic order, and no other was tried at the face.", "Its f electrons can settle in other orbitals than the crystal's, which isn't checked directly. In our tests that moved a metal's surface energy by about 0.1 J/m², and made an oxide's far too high.", "The surface stress is rough: in our test on one face of a metal, it went from 0.8 to 1.9 N/m with the mesh and the thickness.", "The moments are sizes, for each element's outermost atoms, however deep those lie. Each is within a sphere whose radius is about 0.4 of its atom's shortest bond, so a change in that bond at the face changes the value by that alone.", "The cut breaks 32.2 Yb–Ir (3.11 Å), 15.0 Ir–Ir (2.65 Å) and 6.4 Yb–Yb (3.25 Å) bonds per nm², for the two new faces together.", "The slab's two sides differ, so its energy and stress are their means, and any pair of numbers is in the order of the terminations.", "The slab is bare and stoichiometric. A learned potential (PET-OMat) chose its cut and starting positions, from which r²SCAN relaxed it, with its middle held. A reconstruction may have been missed, and no other thickness was tried.", "The values leave out spin–orbit coupling.", "The remaining notes are on the crystal's structure and ground state.", "r²SCAN binds trivalent Yb too weakly, by about 0.6 eV for each Yb atom beyond its usual error, and divalent YbCl₂ by 0.4, in our tests against measurement. It also puts Yb's filled 4f levels too high, which narrows the gap of a compound of divalent Yb or closes it."], "caution": "Some of these results are doubtful; see the notes after them.", "structure": {"origin_choice": 2, "cell": {"a": 7.498}, "sites": [["Yb", "8a", 0.125, 0.125, 0.125], ["Ir", "16d", 0.5, 0.5, 0.5]], "relaxed_in": "r²SCAN", "starting_structure": "a measured one from the Crystallography Open Database", "slab": {"atoms": 36, "thickness_A": 13.6, "surface_cell": {"a": 5.3, "b": 9.18, "gamma": 73.2}}}, "values": {"mean_surface_energy_J_per_m2": 2.05, "work_function_eV": [3.79, 4.12], "mean_tensile_surface_stress_averaged_over_directions_N_per_m": 2.4, "outer_atoms_move_out_from_slab_middle_A": [{"Yb": 0.02}, {"Ir": -0.27}], "moment_within_spheres_of_topmost_atoms_μB": [{"Yb": 0.26}, {"Yb": 0.29}], "their_moment_within_spheres_in_the_crystal_μB": [{"Yb": 0.43}, {"Yb": 0.43}]}, "ground_state": {"method": "r²SCAN", "program": "dft", "energy_above_hull_meV_per_atom": 0, "magnetic_order": "antiferromagnetic"}, "notes_on_the_results": {"notes": ["Those differ slightly, which adds to the error of any difference between the runs, and can by itself fail a check.", "Another cut of this face, which the learned potential puts about as low or lower, wasn't calculated to the end or failed a check.", "The remaining notes are on the crystal's structure and ground state.", "DFT often gives a metal weak moments that the real one lacks, so this one's may not be real.", "Spin–orbit coupling takes the ground state's density of states at the Fermi level from 1.95 to 2.89 per eV per atom. So large a change may come from a sharp peak, and is then unreliable.", "Spin–orbit coupling takes the ground state's largest spin moment from 0.43 to 0.23 μB."]}, "run_times": {"this_property": ["The learned potential PET-OMat, first guess at the structure, which DFT may not use (12 atoms): 11 s on 4 vCPUs (AMD EPYC).", "The learned potential PET-OMat, screening and relaxations of candidate slabs, 3 runs (at most 96 atoms): from 57 s (1 face) to 2.5 min (7 faces) on 16 vCPUs (AMD EPYC), summing to 4.5 min.", "r²SCAN relaxation in a fixed cell, 2 runs (36 atoms, 28 k-points, spin-polarised, cell with vacuum): 7.8 min (6 steps) and 15 min (7 steps) on 16 vCPUs (AMD EPYC).", "r²SCAN single point, 5 runs (spin-polarised): from 2.9 min (12 atoms, 990 k-points) to 21 min (36 atoms, 66 k-points, cell with vacuum) on 16 vCPUs (AMD EPYC), summing to 37 min.", "r²SCAN relaxation in a fixed cell, with its SCF unconverged, 7 runs (spin-polarised, cell with vacuum): from 9.0 min (24 atoms, 49 k-points) to 5.0 h (72 atoms, 21 k-points) on 16 vCPUs (AMD EPYC), summing to 15 h.", "r²SCAN relaxation in a fixed cell, out of memory, 3 runs (spin-polarised, cell with vacuum): from 6 s (72 atoms, 21 k-points) to 9 s (48 atoms, 28 k-points) on 32 vCPUs (AMD EPYC), summing to 22 s.", "r²SCAN relaxation in a fixed cell, unfinished (72 atoms, 21 k-points, spin-polarised, cell with vacuum): 5.2 h on 16 vCPUs (AMD EPYC).", "r²SCAN relaxation in a fixed cell, unfinished (36 atoms, 28 k-points, spin-polarised, cell with vacuum): 5.0 h on 32 vCPUs (AMD EPYC).", "r²SCAN relaxation in a fixed cell (24 atoms, 49 k-points, spin-polarised, cell with vacuum, 6 steps): 70 min on 16 vCPUs (AMD EPYC).", "r²SCAN single point, with its SCF unconverged (24 atoms, 121 k-points, spin-polarised, cell with vacuum): 16 min on 16 vCPUs (AMD EPYC).", "r²SCAN single point (24 atoms, 121 k-points, spin-polarised, cell with vacuum): 38 min on 32 vCPUs (Intel Xeon).", "Together these used 551 vCPU-hours.", "These runs were for 7 cuts of its faces together."]}}